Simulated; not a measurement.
{"formula": "SrAgScS3", "space_group": "P2_1/m", "property": "effective masses", "method": {"name": "r²SCAN without spin–orbit coupling or phonons, as the bare bands' conductivity masses, averaged over each edge's carriers at 300 K", "program": "The DFT code and BoltzTraP2 26.3.1", "known_error": "In our tests against HSE06 with spin–orbit coupling, r²SCAN's mean masses were 8% off for the electrons of 12 semiconductors and 13% off for the holes of nine, which were mostly too light."}, "notes": ["A carrier's mass is the harmonic mean over directions.", "The distance to the next band is the least at one k-point, among the states within 0.1 eV of the edge.", "Coordinates of k are in the reciprocal axes of the conventional cell.", "The remaining notes are on the crystal's structure and ground state.", "r²SCAN puts Cu's and Ag's filled d levels too high, so such a compound's gap is typically 0.6 to 1.1 eV too narrow, and can close."], "structure": {"cell": {"a": 7.842, "b": 3.927, "c": 8.855, "beta": 106.18}, "sites": [["Ag", "2e", 0.1014, 0.25, 0.091], ["Sr", "2e", 0.2164, 0.25, 0.7491], ["Sc", "2e", 0.6764, 0.25, 0.6573], ["S", "2e", 0.1045, 0.25, 0.3717], ["S", "2e", 0.5519, 0.25, 0.3556], ["S", "2e", 0.7226, 0.25, 0.9664]], "relaxed_in": "r²SCAN", "starting_structure": "a calculated one from the Alexandria database"}, "values": {"electron_mass_mₑ": 0.6, "electron_masses_by_direction_mₑ": {"along b": 0.43, "at 6° from a": 0.45, "at 6° from the normal to the ab plane": 2.2}, "electron_density_of_states_mass_mₑ": 0.72, "effective_density_of_conduction_states_at_300_K_per_cm3": 1.5e+19, "conduction_bottom_at": "zone-boundary point k = (0, 0, 0.5)", "distance_to_the_next_conduction_band_eV": 0.39, "hole_mass_mₑ": 0.86, "hole_masses_by_direction_mₑ": {"along b": 0.37, "at 6° from the normal to the bc plane": 1.8, "at 6° from c": 4.8}, "hole_density_of_states_mass_mₑ": 1.3, "effective_density_of_valence_states_at_300_K_per_cm3": 3.6e+19, "valence_top_at": "Γ", "distance_to_the_next_valence_band_eV": 0.41}, "ground_state": {"method": "r²SCAN", "program": "dft", "energy_above_hull_meV_per_atom": 45, "magnetic_order": "none"}, "run_times": {"this_property": ["r²SCAN single point with band energies (12 atoms, 36 k-points, bands at 59 k-points): 15 s on 4 vCPUs (AMD EPYC).", "r²SCAN single point with band energies, 5 runs (12 atoms, 36 k-points): from 10 s to 16 s (both of those: bands at 320 k-points) on 16 vCPUs (AMD EPYC), summing to 60 s.", "BoltzTraP2, band interpolation and Boltzmann transport (12 atoms, 4 bands, 675 irreducible k-points): 31 s on 4 vCPUs (AMD EPYC).", "Together these used 19 vCPU-minutes."]}}